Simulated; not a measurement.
{"formula": "Sr2Pt8As", "space_group": "Amm2", "property": "electric field gradients and quadrupole couplings", "method": {"name": "r²SCAN", "program": "dft", "known_error": "In our tests on 74 crystals, 83 quadrupole couplings of various elements lay typically 10% from the measured ones, and within 25% four times in five, though small ones can be far off."}, "notes": ["The gradients are for atoms at rest. Vzz is the tensor's principal value of largest size. A coupling is the size of eQVzz/h, for the isotope's tabulated quadrupole moment Q (Stone, IAEA, INDC(NDS)-0833, 2021). A site's number counts its element's sites in the structure's order.", "Spin–orbit coupling is left out, which can move the gradients at and beside Pt. In our tests it moved some heavy elements' by next to nothing, and Bi's in Bi₂Se₃ by over half."], "caution": "Some of these results are doubtful; see the notes after them.", "structure": {"cell": {"a": 4.26, "b": 17.853, "c": 5.51}, "sites": [["Sr", "4d", 0, 0.1224, 0], ["Pt", "2a", 0, 0, 0.4949], ["Pt", "2b", 0.5, 0, 0.1546], ["Pt", "4d", 0, 0.2021, 0.4989], ["Pt", "4e", 0.5, 0.1133, 0.4972], ["Pt", "4e", 0.5, 0.249, 0.2455], ["As", "2b", 0.5, 0, 0.7333]], "relaxed_in": "r²SCAN", "starting_structure": "a calculated one, made by putting other elements into a structure from the Materials Project or the Crystallography Open Database and relaxing it with the learned potential PET-OMat"}, "values": {"sites": {"Sr": {"Vzz_1e21_V_per_m2": 3.01, "asymmetry": 0.89, "isotope": "87Sr", "quadrupole_coupling_size_MHz": 22.2, "highest_NQR_line_MHz": 3.45}, "Pt1": {"Vzz_1e21_V_per_m2": null}, "Pt2": {"Vzz_1e21_V_per_m2": null}, "Pt3": {"Vzz_1e21_V_per_m2": null}, "Pt4": {"Vzz_1e21_V_per_m2": null}, "Pt5": {"Vzz_1e21_V_per_m2": null}, "As": {"Vzz_1e21_V_per_m2": 5.6, "asymmetry": 0.79, "Vzz_axis": "along a", "isotope": "75As", "quadrupole_coupling_size_MHz": 42.1, "highest_NQR_line_MHz": 23.1}}}, "ground_state": {"method": "r²SCAN", "program": "dft", "energy_above_hull_meV_per_atom": 0, "magnetic_order": "none"}, "notes_on_the_results": {"notes": ["In 10²¹ V/m², Vzz comes out as −7.49 (asymmetry 0.46) at Pt1, −13.6 (asymmetry 0.36) at Pt2, −19.3 (asymmetry 0.21) at Pt3, +9.94 (asymmetry 0.72) at Pt4 and +16.0 (asymmetry 0.95) at Pt5. That isn't given as a value, since it's what is left of large parts that cancel, on which our codes have disagreed.", "By Löwdin's projections, As's p orbital along the axis of Vzz holds 1.15 electrons, and the two across it 1.17 each on average. These counts move charge from anions to cations, so they compare only between sites with like neighbours, and to about 0.03 electron. In our tests an imbalance of under 0.2 electron followed the gradient poorly.", "At Sr, a coarser mesh of k-points may change the gradient by up to a quarter, or by 0.04 × 10²¹ V/m² where it is small.", "Where the asymmetry is near 1, Vzz's sign and axis say little."]}, "run_times": {"this_property": ["r²SCAN single point with electric field gradients (11 atoms, 936 k-points): 33 s on 16 vCPUs (AMD EPYC).", "r²SCAN single point with electric field gradients (11 atoms, 432 k-points): 51 s on 4 vCPUs (AMD EPYC).", "r²SCAN single point (11 atoms, 432 k-points): 78 s on 4 vCPUs (AMD EPYC).", "Together these used 17 vCPU-minutes."]}}